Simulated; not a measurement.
{"formula": "CaAl4O7", "space_group": "Pmn2_1", "property": "band gap under pressure", "method": {"name": "r²SCAN, from cells of slightly less and more volume with the shape and atoms relaxed, at 0 K", "program": "dft", "known_error": "In our tests of r²SCAN on nine mostly stiff crystals without moments, the gap's dE/d ln V was on average 1.0 eV from the measured one and its dE/dP 7 meV per GPa, though a soft crystal's error per GPa can be many times that."}, "notes": ["The remaining notes are on the crystal's structure and ground state.", "The gap in r²SCAN is typically 20 to 30% too narrow, by our tests."], "caution": "Some of these results are doubtful; see the notes after them.", "values": {"gap_slope_with_pressure_meV_per_GPa": 82.9, "gap_slope_with_log_volume_eV": -3.46, "least_direct_gap_slope_with_log_volume_eV": -3.42, "hydrostatic_bulk_modulus_GPa": 41.7}, "measured": ["Measured on CaAl4O7 (C2/c): bulk modulus 123 GPa (single crystal, high-pressure synchrotron single-crystal X-ray diffraction)."], "structure": {"cell": {"a": 12.684, "b": 5.12, "c": 4.906}, "sites": [["Ca", "2a", 0, 0.1583, 0], ["Al", "4b", 0.1191, 0.6723, 0.3609], ["Al", "4b", 0.2487, 0.1747, 0.3476], ["O", "2a", 0, 0.7952, 0.2428], ["O", "4b", 0.1323, 0.3427, 0.2716], ["O", "4b", 0.1339, 0.7286, 0.706], ["O", "4b", 0.2233, 0.8588, 0.2026]], "relaxed_in": "r²SCAN", "starting_structure": "a calculated one from the Alexandria database"}, "ground_state": {"method": "r²SCAN", "program": "dft", "energy_above_hull_meV_per_atom": 113, "band_gap_eV": 4.59, "magnetic_order": "none"}, "notes_on_the_results": {"notes": ["With 2% less and more volume (steps of 0.02 in ln V), and the shape and atoms relaxed, the pressure changes by +0.86 and −0.81 GPa, which is a bulk modulus of 41.7 GPa. Each 1% of volume changes a by 0.27%, b by 0.34% and c by 0.39%.", "The r²SCAN gap changes by +70 meV when squeezed and by −69 meV when stretched, so dE/d ln V is −3.46 eV and dE/dP is 82.9 meV per GPa.", "The least direct gap changes by +66 meV when squeezed and by −71 meV when stretched, so its dE/d ln V is −3.42 eV and its dE/dP is 82.0 meV per GPa.", "In this method a strain lowers the structure's energy, so it is mechanically unstable, and these results are for it with its symmetry kept.", "The remaining notes are on the crystal's structure and ground state.", "Another structure of this formula, a measured one (COD 3500014) in space group C2/c, lies 110 meV per atom below the crystal."]}, "run_times": {"this_property": ["r²SCAN relaxation in a fixed cell, 6 runs (24 atoms, 120 k-points): from 16 s (2 steps) to 31 s (4 steps) on 16 vCPUs (AMD EPYC), summing to 2.2 min.", "r²SCAN single point with band energies, 3 runs (24 atoms, 32 k-points, bands at 34 k-points): 10 to 13 s each on 16 vCPUs (AMD EPYC), summing to 34 s.", "Together these used 44 vCPU-minutes."]}}